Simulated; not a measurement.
{"formula": "Sc3HfCu2", "space_group": "P4/mmm", "property": "relaxed structure and formation energy", "method": {"name": "r²SCAN", "program": "dft", "known_error": "On alloys and other crystals with few anions or none in our tests, it missed measured formation enthalpies by 0.05 eV per atom and volumes by 1.5% on average. Its competing phases and elements may have used any of our builds. Put on one zero, their energies agreed within 0.13 meV per atom in nine of ten, but about one magnetic run in fifty ended in another state."}, "notes": ["A learned potential took the relaxation's first steps, and DFT finished it. No distortion of lower symmetry was looked for, except any that an order of spins or orbitals brings, so the crystal may be unstable against one.", "The values with spin–orbit coupling rest on a further run, with no atom moved and the spins started along c. All the others leave it out.", "The hull is built from a list of measured and predicted phases of these elements, in the same method. Most of those were relaxed by a learned potential and then loosely by DFT, which in a few left the potential's cell as it was.", "In our tests the cohesive energies of 22 transition metals missed by 0.4 eV per atom on average, and a compound carries its elements' errors in proportion.", "The states at the Fermi level are averaged over about 0.1 eV.", "A label such as Sc1 counts that element's sites, in the structure's order.", "The formation energy is relative to hcp Sc (ferromagnetic in r²SCAN, unlike the real metal; the moments lower that metal by about 40 meV per Sc atom), hcp Hf and fcc Cu.", "Our list of phases has no other structure of this formula, so none was compared."], "caution": "Some of these results are doubtful; see the notes after them.", "structure": {"cell": {"a": 3.213, "c": 11.052}, "sites": [["Sc", "1a", 0, 0, 0], ["Sc", "2g", 0, 0, 0.2966], ["Hf", "1d", 0.5, 0.5, 0.5], ["Cu", "2h", 0.5, 0.5, 0.1465]], "relaxed_in": "r²SCAN", "before_relaxation": {"source": "a calculated one from the Alexandria database", "space_group": "P4/mmm", "cell": {"a": 3.229, "c": 11.061}, "sites": [["Sc", "1a", 0, 0, 0], ["Sc", "2g", 0, 0, 0.299], ["Hf", "1d", 0.5, 0.5, 0.5], ["Cu", "2h", 0.5, 0.5, 0.1473]]}}, "values": {"formation_energy_eV_per_atom": -0.147, "energy_above_hull_meV_per_atom": 46, "cohesive_energy_eV_per_atom": 4.52, "band_gap_eV": 0.0, "states_at_fermi_level_per_eV_per_atom": 0.8, "unenhanced_sommerfeld_coefficient_mJ_per_K2_per_mol_of_atoms": 1.89, "density_g_per_cm3": 6.41, "volume_Å3_per_atom": 19.02, "magnetic_order": "antiferromagnetic", "kind_of_order_is_decided_in_this_method": false, "net_moment_μB_per_formula_unit": 0.0, "formation_energy_with_spin_orbit_eV_per_atom": -0.149, "band_gap_with_spin_orbit_eV": 0.0, "states_at_fermi_level_with_spin_orbit_per_eV_per_atom": 0.75, "dimensions_of_bonding": 3, "is_polar": false, "nearest_neighbours_Å": {"Sc–Cu": 2.79, "Sc–Hf": 3.2}, "neighbours": {"Sc1": "8 Cu at 2.79 Å and 6 Sc (4 at 3.21 and 2 at 3.28 Å)", "Sc2": "4 Cu at 2.81 Å, 4 Hf at 3.20 Å and 5 Sc (4 at 3.21 and 1 at 3.28 Å)", "Hf": "8 Sc at 3.20 Å and 4 Hf at 3.21 Å [cuboctahedron]", "Cu": "8 Sc (4 at 2.79 and 4 at 2.81 Å) and 5 Cu (4 at 3.21 and 1 at 3.24 Å)"}, "shortest_distances_of_other_pairs_Å": {"Hf–Cu": 3.91}, "lowest_mixture_of_other_formulas": [{"formula": "Sc2Cu", "space_group": "Pnma", "share_of_atoms": 0.5, "formation_energy_eV_per_atom": -0.205, "structure_is_by_analogy": true}, {"formula": "ScCu", "space_group": "Pm-3m", "share_of_atoms": 0.333, "formation_energy_eV_per_atom": -0.27, "structure_is_from": "the Materials Project"}, {"formula": "Hf", "share_of_atoms": 0.167}], "energy_above_that_mixture_meV_per_atom": 46}, "notes_on_the_results": {"notes": ["The magnetic order is undecided, since the lowest states are too close to rank with confidence. DFT often gives a metal weak moments that the real one lacks, so this one's may not be real."]}, "run_times": {"relaxation_and_ground_state": ["The learned potential PET-MAD, first guess at the structure, which DFT may not use (6 atoms): 13 s on 4 vCPUs (AMD EPYC).", "r²SCAN single point, 12 runs: from 9 s (6 atoms, 288 k-points, light settings) to 38 s (12 atoms, 144 k-points, spin-polarised, light settings) on 4 vCPUs (AMD EPYC), summing to 4.2 min.", "r²SCAN single point (12 atoms, 384 k-points, spin-polarised): 21 s on 16 vCPUs (AMD EPYC).", "r²SCAN relaxation, 2 runs (6 atoms, 324 k-points, spin-polarised, 4 steps): 10 to 11 s each on 16 vCPUs (AMD EPYC).", "r²SCAN single point with band energies (12 atoms, 384 k-points, bands at 121 k-points, spin-polarised): 28 s on 16 vCPUs (AMD EPYC).", "r²SCAN single point with density of states, 2 runs (12 atoms, 147 k-points, 1,176-point k-mesh for the density of states, spin-polarised): 28 to 34 s each on 16 vCPUs (AMD EPYC).", "r²SCAN+SOC single point with density of states (12 atoms, 147 k-points, 1,176-point k-mesh for the density of states): 96 s on 16 vCPUs (AMD EPYC).", "Together these used 78 vCPU-minutes."]}}